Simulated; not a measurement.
{"formula": "Li7Nb8O24", "space_group": "P1", "property": "Bader charges", "method": {"name": "r²SCAN, with Bader's analysis of the density", "program": "our DFT code", "known_error": "In our tests on over 100 crystals, our DFT code's and VASP's mean charges of an element differed by 0.01 e in the median, and by about 0.3 e at most, in perchlorates, where our DFT code's match a calculation with all the electrons."}, "notes": ["Sites are numbered by element in the order of the structure's list, and are given only where an element's atoms differ by 0.05 e or more.", "A Bader charge is not an oxidation state: in a salt it's usually smaller, and in an alloy it also counts how the atoms share the space.", "Our own script averages the atoms' charges, and gives any maximum of the density on a bond between two like atoms of a non-metal or metalloid to those atoms.", "The remaining notes are on the crystal's structure and ground state.", "Where the moments lie on non-metals, the gap in r²SCAN can be far narrower than a hybrid functional's.", "r²SCAN can choose the wrong magnetic order, or give one to a crystal that really has none."], "caution": "The crystal's structure or ground state is in some doubt; see the notes after the results.", "values": {"mean_charges_e": {"Li": 0.91, "Nb": 2.88, "O": -1.22}, "charges_of_unlike_sites_e": {"O1": -1.27, "O2": -1.21, "O3": -1.26, "O4": -0.86, "O5": -1.27, "O6": -1.16, "O7": -1.26, "O8": -1.22, "O9": -1.21, "O10": -1.25, "O11": -1.28, "O12": -1.27, "O13": -1.15, "O14": -1.26, "O15": -1.26, "O16": -1.25, "O17": -1.24, "O18": -1.22, "O19": -1.26, "O20": -1.26, "O21": -1.22, "O22": -1.27, "O23": -1.2, "O24": -1.25}, "mean_basin_volumes_Å3": {"Li": 3.1, "Nb": 9.1, "O": 13.8}}, "structure": {"cell": {"a": 5.182, "b": 8.871, "c": 9.72, "alpha": 72.71, "beta": 89.75, "gamma": 89.77}, "sites": [["Li", "1a", 0, 0, 0], ["Li", "1a", 0.0025, 0.2572, 0.2534], ["Li", "1a", 0.0182, 0.7565, 0.7623], ["Li", "1a", 0.494, 0.2551, 0.7418], ["Li", "1a", 0.4955, 0.509, 0.0083], ["Li", "1a", 0.492, 0.0109, 0.4985], ["Li", "1a", 0.4981, 0.758, 0.2464], ["Nb", "1a", 0.0118, 0.3603, 0.9247], ["Nb", "1a", 0.4991, 0.1205, 0.1725], ["Nb", "1a", 0.5008, 0.3725, 0.419], ["Nb", "1a", 0.5037, 0.8672, 0.9254], ["Nb", "1a", 0.5339, 0.6164, 0.683], ["Nb", "1a", 0.9968, 0.1168, 0.6722], ["Nb", "1a", 0.998, 0.6142, 0.1764], ["Nb", "1a", 0.9969, 0.8694, 0.4162], ["O", "1a", 0.1208, 0.4732, 0.076], ["O", "1a", 0.1263, 0.9638, 0.5792], ["O", "1a", 0.1758, 0.1699, 0.0747], ["O", "1a", 0.1801, 0.692, 0.5893], ["O", "1a", 0.1935, 0.7932, 0.0769], ["O", "1a", 0.2086, 0.2783, 0.5766], ["O", "1a", 0.306, 0.0428, 0.8288], ["O", "1a", 0.3178, 0.419, 0.8261], ["O", "1a", 0.3136, 0.5487, 0.3181], ["O", "1a", 0.3152, 0.9202, 0.3231], ["O", "1a", 0.3721, 0.2246, 0.326], ["O", "1a", 0.3806, 0.7201, 0.8332], ["O", "1a", 0.5893, 0.4773, 0.5776], ["O", "1a", 0.6241, 0.9756, 0.0783], ["O", "1a", 0.6828, 0.6706, 0.0783], ["O", "1a", 0.6877, 0.1706, 0.5733], ["O", "1a", 0.6863, 0.2977, 0.0717], ["O", "1a", 0.6862, 0.8002, 0.572], ["O", "1a", 0.8124, 0.548, 0.8251], ["O", "1a", 0.8041, 0.0505, 0.3234], ["O", "1a", 0.8144, 0.4172, 0.3208], ["O", "1a", 0.822, 0.9173, 0.8295], ["O", "1a", 0.8703, 0.729, 0.3239], ["O", "1a", 0.8744, 0.2254, 0.8241]], "relaxed_in": "r²SCAN", "starting_structure": "a calculated one from the Alexandria database"}, "ground_state": {"method": "r²SCAN", "program": "our DFT code", "energy_above_hull_meV_per_atom": 42, "magnetic_order": "ferromagnetic", "kind_of_order_is_decided_in_this_method": false}, "notes_on_the_results": {"notes": ["The remaining notes are on the crystal's structure and ground state.", "The magnetic order is undecided, since the lowest states are too close to rank with confidence."]}, "run_times": {"this_property": ["Our DFT code, r²SCAN single point with Bader charges (39 atoms, 96 k-points, spin-polarised): 1.9 min on 16 vCPUs (AMD EPYC)."]}}